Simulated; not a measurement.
{"formula": "Ba5Cr5O14", "space_group": "C2/m", "property": "phonon spectrum", "method": {"name": "harmonic phonons by finite displacements in r²SCAN+U", "program": "Our DFT code for the forces and phonopy 4.13 for the interpolation, with our own scripts for the force constants and sums", "known_error": "In our tests of r²SCAN, 11 of 136 crystals with a measured structure had an imaginary mode, and in 7 crystals whose lowest mode was at 20i to 73i cm⁻¹, VASP's lay within 9 cm⁻¹ of it."}, "notes": ["The force constants are from frozen waves at 6 distinct wavevectors, on a superlattice that is at least 11 Å across.", "The k-mesh stands for a supercell 39 Å across, and not the 48 or more that we aim at in a metal, to keep within our limits on one calculation's memory and time. The softest waves were calculated again with more k-points.", "The zone's boundary is listed only where a wave doubles the cell.", "The forces are those of its calculated ferrimagnetic order at 0 K.", "The dispersion's lines are in the reciprocal axes of the conventional cell, and run from Γ up to the wave that doubles the primitive cell. A point with * is interpolated, which is least sure for the lowest branches, and can make a real mode imaginary. Without the LO–TO splitting, its longitudinal modes may be too low at ζ = 0, and any interpolated point is less sure.", "A negative frequency is an imaginary one.", "Wavevectors q are in the reciprocal axes of the conventional cell.", "The remaining notes are on the crystal's structure and ground state.", "In our tests on oxides, the gap in r²SCAN with a U missed measured ones by 0.5 eV on average, and was about as often too wide as too narrow.", "r²SCAN+U can choose the wrong magnetic order, or give one to a crystal that really has none.", "With a U, an order of the d orbitals can distort a crystal far more than it really does."], "caution": "Some of these results are doubtful; see the notes after them.", "values": {"has_imaginary_modes": true, "most_imaginary_frequency_cm-1": -29, "most_imaginary_at": "Γ", "highest_frequency_cm-1": 821, "optical_frequencies_at_gamma_cm-1": [-29, -29, 70, 70, 84, 86, 94, 97, 114, 115, 116, 118, 118, 122, 134, 140, 142, 142, 142, 145, 147, 167, 169, 170, 173, 186, 213, 214, 220, 227, 227, 271, 275, 302, 303, 304, 304, 305, 324, 326, 332, 336, 336, 352, 374, 375, 380, 387, 393, 397, 424, 427, 436, 488, 499, 504, 531, 537, 548, 623, 642, 667, 668, 670, 671, 745, 754, 808, 821], "frequencies_at_zone_boundary_cm-1": {"q = (0, 0, 1/2)": [-27, -26, 36, 36, 50, 50, 71, 89, 91, 92, 97, 113, 114, 115, 117, 119, 121, 134, 137, 140, 141, 142, 144, 148, 154, 159, 173, 189, 191, 210, 213, 214, 221, 233, 273, 276, 301, 304, 304, 305, 305, 321, 321, 338, 340, 347, 349, 360, 375, 377, 387, 393, 410, 424, 427, 436, 476, 499, 513, 531, 537, 548, 627, 638, 667, 668, 670, 671, 746, 755, 809, 821], "q = (1/2, 1/2, 0)": [35, 48, 73, 77, 81, 89, 90, 92, 97, 98, 101, 108, 109, 114, 119, 122, 128, 138, 141, 146, 157, 166, 179, 184, 187, 193, 215, 216, 222, 224, 226, 232, 234, 248, 257, 270, 274, 275, 285, 306, 311, 316, 325, 332, 344, 349, 361, 372, 378, 390, 394, 407, 413, 428, 446, 456, 478, 482, 517, 542, 547, 580, 584, 626, 664, 665, 695, 699, 757, 759, 801, 806], "q = (1/2, 1/2, 1/2)": [35, 53, 77, 80, 82, 85, 90, 93, 99, 101, 105, 106, 108, 110, 113, 124, 128, 134, 138, 146, 162, 171, 178, 182, 192, 192, 211, 215, 218, 226, 228, 233, 237, 250, 255, 258, 271, 273, 284, 306, 313, 331, 332, 338, 346, 353, 357, 362, 372, 380, 398, 408, 412, 428, 448, 457, 480, 482, 517, 542, 549, 580, 586, 618, 664, 666, 695, 699, 752, 763, 801, 807], "q = (1, 0, 0)": [36, 50, 73, 78, 80, 90, 91, 95, 95, 97, 100, 108, 111, 113, 117, 122, 123, 138, 140, 141, 153, 165, 180, 184, 186, 192, 201, 214, 220, 222, 222, 232, 238, 251, 252, 273, 276, 280, 284, 293, 303, 324, 326, 338, 340, 342, 349, 385, 388, 388, 395, 398, 399, 436, 444, 450, 467, 478, 494, 535, 554, 571, 585, 634, 667, 668, 690, 698, 758, 759, 801, 806], "q = (1, 0, 1/2)": [36, 54, 76, 81, 82, 83, 90, 98, 99, 101, 104, 105, 106, 111, 113, 123, 124, 133, 136, 146, 163, 166, 170, 181, 192, 192, 202, 209, 217, 224, 225, 232, 241, 250, 253, 259, 274, 275, 283, 303, 305, 330, 335, 336, 336, 352, 354, 364, 384, 388, 395, 397, 403, 436, 446, 451, 467, 480, 494, 535, 555, 571, 587, 628, 667, 668, 690, 698, 755, 763, 801, 808]}, "dispersion_cm-1": {"(ζ, 0, 0)": {"ζ = 0": [-29, -29, 0, 0, 0, 70, 70, 84, 86, 94, 97, 114, 115, 116, 118, 118, 122, 134, 140, 142, 142, 143, 145, 147, 167, 169, 170, 173, 186, 213, 214, 220, 227, 227, 271, 275, 302, 303, 304, 304, 305, 324, 326, 332, 336, 336, 352, 374, 375, 380, 387, 393, 397, 424, 427, 436, 488, 499, 504, 531, 537, 548, 623, 642, 667, 668, 670, 671, 745, 754, 808, 821], "ζ = 1/2*": [24, 43, 51, 51, 76, 85, 87, 89, 89, 95, 104, 108, 109, 112, 119, 122, 123, 139, 139, 140, 152, 157, 164, 167, 171, 176, 179, 186, 204, 213, 214, 227, 229, 241, 273, 274, 291, 291, 295, 299, 303, 325, 328, 332, 340, 340, 348, 377, 382, 385, 392, 395, 398, 432, 436, 437, 479, 495, 497, 536, 542, 556, 609, 634, 669, 669, 680, 684, 750, 758, 804, 814], "ζ = 1": [36, 50, 73, 78, 80, 90, 91, 95, 95, 97, 100, 108, 111, 113, 117, 122, 123, 138, 140, 141, 153, 165, 180, 184, 186, 192, 201, 214, 220, 222, 222, 232, 238, 251, 252, 273, 276, 280, 284, 293, 303, 324, 326, 338, 340, 342, 349, 385, 388, 388, 395, 398, 399, 436, 444, 450, 467, 478, 494, 535, 554, 571, 585, 634, 667, 668, 690, 698, 758, 759, 801, 806]}, "(0, ζ, 0)": {"ζ = 0": [-29, -29, 0, 0, 0, 70, 70, 84, 86, 94, 97, 114, 115, 116, 118, 118, 122, 134, 140, 142, 142, 143, 145, 147, 167, 169, 170, 173, 186, 213, 214, 220, 227, 227, 271, 275, 302, 303, 304, 304, 305, 324, 326, 332, 336, 336, 352, 374, 375, 380, 387, 393, 397, 424, 427, 436, 488, 499, 504, 531, 537, 548, 623, 642, 667, 668, 670, 671, 745, 754, 808, 821], "ζ = 1/2*": [39, 51, 56, 76, 79, 84, 92, 94, 98, 101, 103, 106, 109, 115, 121, 125, 132, 143, 153, 162, 165, 167, 175, 180, 183, 186, 191, 206, 210, 222, 231, 233, 240, 244, 264, 274, 276, 283, 298, 303, 312, 314, 320, 323, 343, 348, 354, 379, 379, 391, 398, 403, 419, 428, 439, 454, 478, 483, 525, 529, 560, 577, 584, 618, 667, 668, 696, 698, 757, 759, 801, 804], "ζ = 1": [36, 50, 73, 78, 80, 90, 91, 95, 95, 97, 100, 108, 111, 113, 117, 122, 123, 138, 140, 141, 153, 165, 180, 184, 186, 192, 201, 214, 220, 222, 222, 232, 238, 251, 252, 273, 276, 280, 284, 293, 303, 324, 326, 338, 340, 342, 349, 385, 388, 388, 395, 398, 399, 436, 444, 450, 467, 478, 494, 535, 554, 571, 585, 634, 667, 668, 690, 698, 758, 759, 801, 806]}, "(0, 0, ζ)": {"ζ = 0": [-29, -29, 0, 0, 0, 70, 70, 84, 86, 94, 97, 114, 115, 116, 118, 118, 122, 134, 140, 142, 142, 143, 145, 147, 167, 169, 170, 173, 186, 213, 214, 220, 227, 227, 271, 275, 302, 303, 304, 304, 305, 324, 326, 332, 336, 336, 352, 374, 375, 380, 387, 393, 397, 424, 427, 436, 488, 499, 504, 531, 537, 548, 623, 642, 667, 668, 670, 671, 745, 754, 808, 821], "ζ = 1/4*": [-28, -27, 20, 20, 43, 62, 62, 88, 90, 95, 97, 113, 114, 116, 117, 119, 122, 134, 140, 141, 141, 142, 143, 147, 158, 161, 179, 182, 183, 213, 214, 216, 224, 231, 272, 275, 302, 303, 304, 305, 305, 322, 323, 336, 337, 341, 351, 368, 374, 378, 387, 393, 405, 424, 427, 436, 481, 499, 509, 531, 537, 548, 625, 640, 667, 668, 670, 671, 745, 754, 808, 821], "ζ = 1/2": [-27, -26, 36, 36, 50, 50, 71, 89, 91, 92, 97, 113, 114, 115, 117, 119, 121, 134, 137, 140, 141, 142, 144, 148, 154, 159, 173, 189, 191, 210, 213, 214, 221, 233, 273, 276, 301, 304, 304, 305, 305, 321, 321, 338, 340, 347, 349, 360, 375, 377, 387, 393, 410, 424, 427, 436, 476, 499, 513, 531, 537, 548, 627, 638, 667, 668, 670, 671, 746, 755, 809, 821]}}, "density_of_states": {"bin_width_cm-1": 50, "percent_of_modes": [2, 11, 14, 11, 9, 7, 10, 7, 6, 4, 3, 3, 2, 6, 0, 2, 3], "percent_imaginary": 0.2}, "mean_frequency_cm-1": null, "zero_point_energy_meV_per_atom": null, "vibrational_entropy_J_per_K_mol_atoms": null, "isochoric_heat_capacity_J_per_K_mol_atoms": null}, "structure": {"cell": {"a": 9.958, "b": 5.726, "c": 11.945, "beta": 90.3}, "sites": [["Ba", "2a", 0, 0, 0], ["Ba", "4i", 0.332, 0, 0.5781], ["Ba", "4i", 0.3346, 0, 0.2304], ["Cr", "2c", 0, 0, 0.5], ["Cr", "4i", 0.0038, 0, 0.2899], ["Cr", "4i", 0.332, 0, 0.8665], ["O", "4i", 0.1529, 0, 0.3972], ["O", "4i", 0.1658, 0, 0.8064], ["O", "4i", 0.3324, 0, 0.008], ["O", "8j", 0.0723, 0.2241, 0.6004], ["O", "8j", 0.0842, 0.2498, 0.1918]], "relaxed_in": "r²SCAN+U (U = 1 eV on Cr)", "starting_structure": "a calculated one from the Materials Project"}, "ground_state": {"method": "r²SCAN+U", "program": "our DFT code", "energy_above_hull_meV_per_atom": 0, "magnetic_order": "ferrimagnetic"}, "notes_on_the_results": {"notes": ["With so small a gap the electrons are smeared by 0.15 eV, as a metal's are, which can put some of them across it.", "The band gap in r²SCAN+U is too small for Born charges, so the LO–TO splitting is left out near Γ, and the top of each band of modes may be too low. So may the highest frequency, and any gap between the bands may be too wide or not be real.", "There are imaginary modes at 2 of the 6 wavevectors that were calculated. The lowest calculated mode is 29i cm⁻¹ at Γ. It has 63% of its kinetic energy on Ba and 36% on O, and moves the atoms mostly along a. O moves furthest. So the crystal would distort at 0 K, unless zero-point motion prevents it. Heat can make such a structure stable, which harmonic phonons can't show.", "The sums over the modes don't count as values, since they need every mode to be real. With every imaginary mode, which is 0.2% of all, taken as a real one of the same size, the sums over the zone give a mean frequency of 314 cm⁻¹, a zero-point energy of 58.4 meV per atom, and at 298 K an entropy of 23.8 and a heat capacity of 20.0 J/(K·mol of atoms). The lowest gap in the spectrum runs from 457 to 467 cm⁻¹.", "Its d or f orbitals are ordered, and how its modes split depends on which of their states the search found.", "The remaining notes are on the crystal's structure and ground state.", "The crystal's structure is within 0.1 Å of space group P-3m1.", "The crystal's relaxation began in space group P-3m1 with 24 atoms in the primitive cell, and didn't keep that symmetry."]}, "run_times": {"this_property": ["Our DFT code, r²SCAN+U single point, 266 runs (spin-polarised): from 44 s (24 atoms, 128 k-points) to 14 min (48 atoms, 192 k-points) on 16 vCPUs, summing to 18 h.", "phonopy, phonon spectrum and thermal properties from given force constants (24 atoms): 2 s on 4 vCPUs (AMD EPYC).", "phonopy, phonon density of states from given force constants (24 atoms): 2 s on 4 vCPUs (AMD EPYC).", "phonopy, phonon dispersion from given force constants (24 atoms): 2 s on 4 vCPUs (AMD EPYC).", "Together these used 290 vCPU-hours."]}}